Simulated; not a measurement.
{"formula": "Sc2TaAg", "space_group": "P4/mmm", "property": "electric field gradients and quadrupole couplings", "method": {"name": "r²SCAN", "program": "dft", "known_error": "In our tests on 74 crystals, 83 quadrupole couplings of various elements lay typically 10% from the measured ones, and within 25% four times in five, though small ones can be far off."}, "notes": ["The gradients are for atoms at rest. Vzz is the tensor's principal value of largest size. A coupling is the size of eQVzz/h, for the isotope's tabulated quadrupole moment Q (Stone, IAEA, INDC(NDS)-0833, 2021).", "Spin–orbit coupling is left out, which can move the gradients at and beside Ta. In our tests it moved some heavy elements' by next to nothing, and Bi's in Bi₂Se₃ by over half."], "caution": "Some of these results are doubtful; see the notes after them.", "structure": {"cell": {"a": 3.104, "c": 8.304}, "sites": [["Sc", "2g", 0, 0, 0.2548], ["Ta", "1c", 0.5, 0.5, 0], ["Ag", "1d", 0.5, 0.5, 0.5]], "relaxed_in": "r²SCAN", "starting_structure": "a calculated one from the Alexandria database"}, "values": {"sites": {"Sc": {"Vzz_1e21_V_per_m2": -1.08, "asymmetry": 0.0, "Vzz_axis": "along c", "isotope": "45Sc", "quadrupole_coupling_size_MHz": 5.73, "highest_NQR_line_MHz": 1.23}, "Ta": {"Vzz_1e21_V_per_m2": 7.9, "asymmetry": 0.0, "isotope": "181Ta", "quadrupole_coupling_size_MHz": 606, "highest_NQR_line_MHz": 130}, "Ag": {"Vzz_1e21_V_per_m2": -1.54, "asymmetry": 0.0}}}, "ground_state": {"method": "r²SCAN", "program": "dft", "energy_above_hull_meV_per_atom": 114, "magnetic_order": "none"}, "notes_on_the_results": {"notes": ["At Ta and Ag, a coarser mesh of k-points may change the gradient by up to a quarter, or by 0.04 × 10²¹ V/m² where it is small."]}, "run_times": {"this_property": ["r²SCAN single point with electric field gradients (4 atoms, 12,800 k-points): 25 s on 16 vCPUs (AMD EPYC).", "r²SCAN single point with electric field gradients (4 atoms, 4,732 k-points): 63 s on 4 vCPUs (Intel Xeon).", "Together these used 11 vCPU-minutes."]}}